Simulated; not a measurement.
{"film": "amorphous In–Ga–Zn oxide (In:Ga:Zn = 1:3:6)", "defect": "an oxygen vacancy", "method": "Plane-wave PAW DFT in VASP 6.6.1, with the potentials In_d, Ga_d_GW, Zn, O and H, at 450 eV, in a periodic amorphous cell of about 72 metal atoms, made self-consistent at the one k-point (¼, ¼, ¼). Each run begins with a rough one in PBEsol, which in a charged cell gives a BRMIX warning, as it starts from neutral atoms. Every run is a single point at a structure that r²SCAN relaxed in our DFT code, in a cell that a learned potential had quenched. A defect's structure is a minimum from a search about one site. It needn't be the lowest there, nor its charge the stable one. The cell has one defect for about 100 O, and a uniform background cancels any charge. Its O are matched to the perfect film's by the least movement, which also names any vacant site, and a distance from the defect is from the nearest of that site and its H. The O K edge is the absorption of X-rays by one O's 1s electron, in the dipole approximation, as the mean of three polarisations. The cell is made self-consistent, without spin, with a whole 1s electron or half of one taken from that O and from the cell, in the meta-GGA r²SCAN or LAK. With that density held, the empty levels are found at four special k-points. A line's energy is its level, plus the cost in total energy of the whole hole in the same functional, plus one constant for each method, which puts crystalline ZnO's highest peak at 537.6 eV, the median of seven published spectra, which span 1.1 eV. Lines are Gaussians, 1 eV wide at half height, and there are no vibrations or excitations of a second electron. Everything is for 528 to 548 eV. The edge is where the cross-section first reaches 0.25 Mb, the mean energy is weighted by it, and a peak is a maximum that stands out by 3% of the highest. An initial-state shift is the depth of r²SCAN's 1s level with no hole, less the mean in the perfect cell. For that, the levels of the half of the atoms that lie furthest from the defect are aligned with the perfect cell's. The O is the hydroxyl's, or at a vacancy the one within 4 Å whose level the vacancy changes most, up or down. It's compared with the O at the same site of the perfect film. A film's spectrum would be the mean over all its O. The initial-state shifts aren't corrected for the charged defect's periodic images or background. In, Ga and Zn count as bonded to O within 2.65, 2.35 and 2.5 Å, and to H within 2.45, 2.2 and 2.25, and H to O within 1.3.", "film's_making": "The film is modelled by 8 cubic, periodic and stoichiometric cells of 154 atoms, with no surface and no hydrogen of their own. A learned potential cooled each from a melt, at 10 K/ps from 1,900 to 700 K, at no pressure. r²SCAN relaxed the cells to zero pressure, though a cube keeps a shear stress of about 1 GPa, and aged them: it put a vacancy (neutral, and +2) or a proton at each O, or a hydride beside each metal atom, relaxed, undid that and relaxed again, and kept any form that was over 0.04 eV lower with no O–O or metal–metal bond. A wider search can still find lower ones. A sputtered or ALD film isn't made so, and its structure may differ.", "known_errors": "At three sites in r²SCAN with a whole hole, a 3×3×3 mesh in place of the four k-points changed the cross-section by 1% on average, and moved the edge and peaks by at most 0.1 eV, though a faint peak can come or go. No larger cell was tried, and no second code has repeated a spectrum.", "lab_check": "Six measured peaks of crystalline β-Ga₂O₃, In₂O₃ and Mg(OH)₂ were compared with our nearest ones. On the scale that we had fixed beforehand, from the highest peaks of ZnO and MgO, r²SCAN's with a whole hole were 1.0 eV off on average, or 30% of the peaks' spacing, which misses our bar of 15%. That matched different peaks of MgO, so after seeing the spectra we set the scale here on ZnO alone. On it the miss is 0.5 eV (15%) with a whole hole in either functional, which is no fresh test. Half a hole does as well on the oxides, but gives no separate first peak in the hydroxide. The heights weren't checked, and we found no measured spectrum of a film like these or of a defect.", "series": "O K edges: oxygen vacancies in amorphous In–Ga–Zn oxide (In:Ga:Zn = 1:3:6)", "cell": {"name": "cell 6, site 96", "atoms_with_no_defect": "In7 Ga21 Zn42 O84", "side_Å": 12.43, "film's_density_g/cm³": 5.44}, "charge": "+2", "metals_about_the_vacant_site_in_the_perfect_film": "In3Zn", "atoms_within_4_Å_of_the_defect_or_described_below,_by_their_numbers_in_this_cell,_xyz_in_Å": "the vacant site: 0.00 0.00 0.00; O 93: 0.13 1.64 -0.52; O 126: -0.57 -1.48 1.17; Zn 60: -2.15 -0.19 0.99; In 1: -0.39 0.66 -2.30; In 6: 1.31 -1.10 1.88; In 4: 2.21 1.42 -0.49; O 79: -0.60 -1.47 -2.30; O 145: -1.57 1.67 1.71; In 0: -0.79 -2.68 -0.60; O 100: 2.81 -0.23 0.79; Zn 30: -0.74 3.00 0.51; O 103: -2.68 -1.71 -0.34; O 101: 1.77 0.92 -2.55; O 106: -2.51 0.84 -2.13; O 77: 1.26 -3.40 -0.57; In 5: -0.79 1.02 3.50; Ga 18: -3.13 -0.89 -1.92; O 134: 0.73 -0.42 3.78", "about_this_form": ["The film doesn't go back once this defect is undone, so its changes include a lasting rearrangement."], "O": "atom 93", "is": "the most changed O within 4 Å", "neighbours_(and_how_many_O_each_metal_has)": "Zn at 1.91 Å (4 O), In at 2.09 Å (5 O), In at 2.10 Å (5 O)", "from_the_defect_Å": 1.72, "in_the_perfect_film": "Zn at 1.97 Å (4 O), Zn at 1.97 Å (4 O), In at 2.20 Å (6 O), In at 2.37 Å (6 O)", "moved_from_there_Å": 1.1, "initial-state_shift_in_r²SCAN_eV": -0.26, "of_which_the_change_from_the_perfect_film_eV": -0.47, "absorption_in_the_perfect_film": {"cross-section_in_Mb_at_every_0.5_eV_from_528_eV": {"r²SCAN, whole hole": "0.00 0.00 0.00 0.00 0.00 0.00 0.03 0.10 0.28 0.58 1.02 1.30 1.16 1.00 0.95 0.81 0.63 0.56 0.69 0.79 0.73 0.63 0.53 0.45 0.41 0.43 0.43 0.40 0.39 0.36 0.34 0.32 0.33 0.34 0.32 0.32 0.32 0.32 0.34 0.34 0.32", "r²SCAN, half a hole": "0.00 0.00 0.00 0.00 0.00 0.03 0.08 0.18 0.31 0.56 0.94 1.20 1.18 1.15 1.12 0.95 0.76 0.79 0.95 0.99 0.94 0.81 0.68 0.60 0.58 0.57 0.51 0.51 0.48 0.44 0.40 0.40 0.41 0.38 0.38 0.37 0.36 0.38 0.38 0.35 0.32", "LAK, whole hole": "0.00 0.00 0.00 0.00 0.00 0.01 0.03 0.12 0.31 0.62 1.05 1.30 1.16 1.01 0.92 0.75 0.58 0.53 0.66 0.74 0.68 0.60 0.51 0.44 0.40 0.42 0.43 0.39 0.39 0.36 0.33 0.31 0.32 0.34 0.32 0.31 0.31 0.32 0.33 0.33 0.31"}, "peaks_in_eV_(and_Mb)": {"r²SCAN, whole hole": "533.5 (1.31), 537.5 (0.79)", "r²SCAN, half a hole": "533.6 (1.21), 537.4 (0.99)", "LAK, whole hole": "533.5 (1.30), 537.4 (0.74)"}, "edge_eV": {"r²SCAN, whole hole": 531.94, "r²SCAN, half a hole": 531.79, "LAK, whole hole": 531.87}, "mean_energy_eV": {"r²SCAN, whole hole": 538.11, "r²SCAN, half a hole": 538.25, "LAK, whole hole": 538.06}}, "absorption_with_the_defect": {"cross-section_in_Mb_at_every_0.5_eV_from_528_eV": {"r²SCAN, whole hole": "0.00 0.00 0.00 0.00 0.01 0.04 0.13 0.35 0.61 0.84 1.06 1.13 1.02 0.84 0.66 0.53 0.45 0.39 0.40 0.42 0.42 0.46 0.51 0.49 0.48 0.53 0.58 0.56 0.50 0.46 0.44 0.46 0.44 0.41 0.42 0.40 0.40 0.43 0.42 0.41 0.42", "r²SCAN, half a hole": "0.00 0.00 0.00 0.01 0.03 0.09 0.22 0.37 0.51 0.72 1.04 1.28 1.22 1.03 0.86 0.72 0.59 0.53 0.54 0.52 0.53 0.58 0.55 0.53 0.55 0.63 0.67 0.63 0.58 0.54 0.55 0.52 0.48 0.49 0.47 0.48 0.50 0.49 0.47 0.46 0.46", "LAK, whole hole": "0.00 0.00 0.00 0.00 0.01 0.05 0.18 0.41 0.66 0.89 1.11 1.13 0.96 0.75 0.59 0.50 0.43 0.38 0.38 0.40 0.40 0.45 0.49 0.47 0.47 0.51 0.56 0.54 0.47 0.43 0.41 0.44 0.42 0.40 0.41 0.40 0.41 0.44 0.42 0.40 0.41"}, "peaks_in_eV_(and_Mb)": {"r²SCAN, whole hole": "533.4 (1.13), 539.0 (0.51), 541.1 (0.59)", "r²SCAN, half a hole": "533.6 (1.29), 538.6 (0.58), 540.9 (0.67)", "LAK, whole hole": "533.2 (1.15), 541.1 (0.57)"}, "edge_eV": {"r²SCAN, whole hole": 531.3, "r²SCAN, half a hole": 531.11, "LAK, whole hole": 531.17}, "mean_energy_eV": {"r²SCAN, whole hole": 538.53, "r²SCAN, half a hole": 538.59, "LAK, whole hole": 538.45}}, "change_from_the_perfect_film_eV": {"edge": {"r²SCAN, whole hole": -0.64, "r²SCAN, half a hole": -0.68, "LAK, whole hole": -0.69}, "mean energy": {"r²SCAN, whole hole": 0.42, "r²SCAN, half a hole": 0.34, "LAK, whole hole": 0.39}}, "run_times": ["r²SCAN ground state, with core levels and field gradients, in VASP, 2 runs (153 to 154 atoms): 434 to 597 s each on 16 vCPUs (AMD EPYC, Intel Xeon).", "r²SCAN single point with a core hole, and its absorption at that density, in VASP, 2 runs (153 to 154 atoms): 1,818 to 2,087 s each on 16 vCPUs (AMD EPYC).", "r²SCAN single point with half a core hole, and its absorption at that density, in VASP, 2 runs (153 to 154 atoms): 1,546 to 3,162 s each on 16 vCPUs (AMD EPYC, Intel Xeon).", "LAK single point with a core hole, and its absorption at that density, in VASP, 2 runs (153 to 154 atoms): 972 to 1,809 s each on 16 vCPUs (AMD EPYC, Intel Xeon).", "LAK ground state, with core levels and field gradients, in VASP, 2 runs (153 to 154 atoms): 412 to 616 s each on 16 vCPUs (AMD EPYC, Intel Xeon)."]}